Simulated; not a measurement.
{"formula": "Y5Ru2Bi", "space_group": "I4/mcm", "property": "relaxed structure and formation energy", "method": {"name": "r²SCAN", "program": "our DFT code", "known_error": "On alloys and other crystals with few anions or none in our tests, it missed measured formation enthalpies by 0.05 eV per atom and volumes by 1.5% on average. Its competing phases and elements may have used any of our builds. Put on one zero, their energies agreed within 0.13 meV per atom in nine of ten, but about one magnetic run in fifty ended in another state."}, "notes": ["A learned potential took the relaxation's first steps, and DFT finished it. No distortion of lower symmetry was looked for, except any that an order of spins or orbitals brings, so the crystal may be unstable against one.", "The values with spin–orbit coupling rest on a further run, with no atom moved. All the others leave it out. In our tests on six compounds, our DFT code and VASP differed by 0.01 eV per atom on average in the coupling's effect on the formation energy.", "The hull is built from a list of measured and predicted phases of these elements, in the same method. Most of those were relaxed by a learned potential and then loosely by DFT, which in a few left the potential's cell as it was.", "In our tests the cohesive energies of 22 transition metals missed by 0.4 eV per atom on average, and a compound carries its elements' errors in proportion.", "Without spin–orbit coupling, which lowers free atoms of Tl, Pb, Bi and Po, the cohesive energy is too high.", "The states at the Fermi level are averaged over about 0.1 eV.", "A label such as Y1 counts that element's sites, in the structure's order.", "The formation energy is relative to hcp Y (ferromagnetic in r²SCAN, unlike the real metal; the moments lower that metal by about 40 meV per Y atom), hcp Ru and rhombohedral Bi.", "Our list of phases has no other structure of this formula, so none was compared."], "structure": {"cell": {"a": 7.746, "c": 13.765}, "sites": [["Y", "4c", 0, 0, 0], ["Y", "16l", 0.1562, 0.6562, 0.1316], ["Ru", "8h", 0.3595, 0.8595, 0], ["Bi", "4a", 0, 0, 0.25]], "relaxed_in": "r²SCAN", "before_relaxation": {"source": "a calculated one from the Alexandria database", "space_group": "I4/mcm", "cell": {"a": 7.778, "c": 13.809}, "sites": [["Y", "4c", 0, 0, 0], ["Y", "16l", 0.1559, 0.6559, 0.1317], ["Ru", "8h", 0.3588, 0.8588, 0], ["Bi", "4a", 0, 0, 0.25]]}}, "values": {"formation_energy_eV_per_atom": -0.512, "energy_above_hull_meV_per_atom": 23, "cohesive_energy_eV_per_atom": 4.95, "band_gap_eV": 0.0, "states_at_fermi_level_per_eV_per_atom": 0.87, "unenhanced_sommerfeld_coefficient_mJ_per_K2_per_mol_of_atoms": 2.05, "density_g_per_cm3": 6.88, "volume_Å3_per_atom": 25.81, "magnetic_order": "none", "formation_energy_with_spin_orbit_eV_per_atom": -0.502, "band_gap_with_spin_orbit_eV": 0.0, "states_at_fermi_level_with_spin_orbit_per_eV_per_atom": 0.88, "dimensions_of_bonding": 3, "is_polar": false, "nearest_neighbours_Å": {"Y–Ru": 2.87, "Y–Bi": 3.35}, "neighbours": {"Y1": "4 Ru at 2.99 Å, 8 Y at 3.44 Å and 2 Bi at 3.44 Å", "Y2": "3 Ru (1 at 2.87 and 2 at 2.93 Å), 2 Bi at 3.35 Å and 4 Y (1 at 3.42, 2 at 3.44 and 1 at 3.62 Å)", "Ru": "8 Y (2 at 2.87, 4 at 2.93 and 2 at 2.99 Å) and 1 Ru at 3.08 Å", "Bi": "10 Y (8 at 3.35 and 2 at 3.44 Å)"}, "lowest_mixture_of_other_formulas": [{"formula": "Y5RuBi2", "space_group": "Pnma", "share_of_atoms": 0.5, "formation_energy_eV_per_atom": -0.74, "structure_is_by_analogy": true}, {"formula": "Y3Ru2", "space_group": "I4/mmm", "share_of_atoms": 0.375, "formation_energy_eV_per_atom": -0.331, "structure_is_by_analogy": true}, {"formula": "Y7Ru3", "space_group": "Pnma", "share_of_atoms": 0.125, "formation_energy_eV_per_atom": -0.326, "structure_is_by_analogy": true}], "energy_above_that_mixture_meV_per_atom": 23}, "notes_on_the_results": {"notes": ["The relaxed crystal is itself among the listed phases, one from Alexandria.", "No lower state came from starting with parallel or opposed spins."]}, "run_times": {"relaxation_and_ground_state": ["The learned potential PET-MAD, first guess at the structure, which DFT may not use (16 atoms): 10 s on 4 vCPUs (AMD EPYC).", "Our DFT code, r²SCAN single point, 10 runs (16 atoms): from 13 s (75 k-points, light settings) to 45 s (3×3×3 k-mesh, spin-polarised) on 4 vCPUs (AMD EPYC), summing to 5.5 min.", "Our DFT code, r²SCAN single point, 7 runs (16 atoms): from 6 s (245 k-points) to 50 s (75 k-points, spin-polarised, light settings) on 16 vCPUs (AMD EPYC), summing to 2.5 min.", "Our DFT code, r²SCAN relaxation (16 atoms, 5×5×5 k-mesh, 6 steps): 16 s on 16 vCPUs (AMD EPYC).", "Our DFT code, r²SCAN single point with band energies (16 atoms, 5×5×5 k-mesh, bands at 70 k-points): 20 s on 16 vCPUs (AMD EPYC).", "Our DFT code, r²SCAN single point with density of states (16 atoms, 75 k-points, 600-point k-mesh for the density of states): 16 s on 16 vCPUs (AMD EPYC).", "Our DFT code, r²SCAN+SOC single point with density of states (16 atoms, 75 k-points, 600-point k-mesh for the density of states): 39 s on 16 vCPUs (AMD EPYC).", "Together these used 87 vCPU-minutes."]}}